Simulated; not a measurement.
{"formula": "Sr2CuAu2", "space_group": "C2/m", "property": "orbital make-up of the electronic states", "method": {"name": "r²SCAN, with Löwdin's projections of the states", "program": "our DFT code", "known_error": "In our tests on 61 crystals, our DFT code and VASP agreed within 0.05 eV on a centre and 1 point on a share nine times in ten, but another choice of orbitals often changes a share by 10 to 60% of itself, and typically moves a centre by 0.1 eV, or by 0.3 for an early metal's d and 0.7 for a metal's p."}, "notes": ["Our DFT code projects the states on free atoms' orbitals, made orthogonal by Löwdin's method, and our own script averages over energy, so counts and shares are approximate.", "A shell's centre is the mean energy of the middle 80% of its filled states, over all its element's atoms, and its marks are the means around their 10% and 90% points. Its count includes its share of the bonds, so a formally empty shell has one too.", "Energies are from the Fermi level, and states are counted down to −12 eV. A shell may have gaps between its marks, so its centre is a mean and needn't be a level. Weight in a distant band can pull a mark far out, and the centre too.", "Densities of states are of both spins, and are converged to about 5%, except beside narrow peaks and in dips. Those at the Fermi level are averaged over about 0.1 eV, so beside a steep edge they take in its tail.", "The empty d shell of Sr is projected on for the shares, and not for the counts.", "The d shell of Sr is wide enough to take in part of the neighbours' states, so its weight at the Fermi level can be too high.", "These states are calculated without spin–orbit coupling, which would split Au 5d."], "caution": "Some of these results are doubtful; see the notes after them.", "values": {"filled_shells": {"Cu 3d": {"electrons_per_atom": 9.9, "centre_eV": -2.64, "lower_mark_eV": -3.9, "upper_mark_eV": -2.2}, "Au 5d": {"electrons_per_atom": 9.8, "centre_eV": -4.76, "lower_mark_eV": -5.5, "upper_mark_eV": -3.7}}, "states_at_the_fermi_level_per_eV_per_atom": 0.44, "mean_states_per_eV_per_atom_in_ranges_from_the_fermi_level": {"−1.5 to 0 eV": 0.33, "−0.3 to 0 eV": 0.36, "0 to 0.3 eV": 0.42, "0 to 1.5 eV": 0.62}, "shares_at_the_fermi_level_percent": {"Sr 4d": 49, "Au 5d": 4, "Cu 3d": 3, "the rest": 44}, "states_at_the_fermi_level_per_eV_per_atom_of_its_element": {"Sr 4d": 0.54, "Cu 3d": 0.07, "Au 5d": 0.048}}, "structure": {"cell": {"a": 11.415, "b": 4.412, "c": 11.69, "beta": 117.4}, "sites": [["Sr", "4i", 0.088, 0, 0.3927], ["Sr", "4i", 0.3098, 0, 0.8575], ["Cu", "4i", 0.4132, 0, 0.1797], ["Au", "4i", 0.0538, 0, 0.9131], ["Au", "4i", 0.3709, 0, 0.3801]], "relaxed_in": "r²SCAN", "starting_structure": "a calculated one from the Alexandria database"}, "ground_state": {"method": "r²SCAN", "program": "our DFT code", "energy_above_hull_meV_per_atom": 52, "magnetic_order": "none"}, "notes_on_the_results": {"notes": ["Within 1.5 eV of the Fermi level the density of states, per eV and atom and averaged over about 0.1 eV, is highest (0.75) at +0.90 eV. Within 1.5 eV of the Fermi level it is lowest (0.26) at −1.15 eV.", "The rest of the states lies in shells that aren't named, such as most elements' outer s, or in no orbital, as between the atoms. At the Fermi level it is so large that the named shells are a poor description. Most metals' empty p shells aren't projected on, so their neighbours' counts and shares take in part of that weight."]}, "run_times": {"this_property": ["Our DFT code, r²SCAN single point with density of states, 2 runs (10 atoms, 9×9×9 k-mesh, 16×16×16 k-mesh for the density of states): 98 s to 2.4 min each on 16 vCPUs (AMD EPYC).", "Of these, the runs added for the analysis of the shells (methods run: r²SCAN) used 26 vCPU-minutes.", "Of these, the runs added for the analysis of the Fermi level (methods run: r²SCAN) used 38 vCPU-minutes.", "A calculation may also rest on runs that weren't added for it."]}}